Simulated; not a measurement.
{"formula": "Sr2MgZn3", "space_group": "Imm2", "property": "relaxed structure and formation energy", "method": {"name": "r²SCAN", "program": "dft", "known_error": "On alloys and other crystals with few anions or none in our tests, it missed measured formation enthalpies by 0.05 eV per atom and volumes by 1.5% on average. Its competing phases and elements may have used any of our builds. Put on one zero, their energies agreed within 0.13 meV per atom in nine of ten, but about one magnetic run in fifty ended in another state."}, "notes": ["A learned potential took the relaxation's first steps, and DFT finished it. No distortion of lower symmetry was looked for, except any that an order of spins or orbitals brings, so the crystal may be unstable against one.", "The hull is built from a list of measured and predicted phases of these elements, in the same method. Most of those were relaxed by a learned potential and then loosely by DFT, which in a few left the potential's cell as it was.", "The states at the Fermi level are averaged over about 0.1 eV.", "A label such as Sr1 counts that element's sites, in the structure's order.", "The formation energy is relative to fcc Sr (ferromagnetic in r²SCAN, unlike the real metal; the moments lower that metal by about 8 meV per Sr atom), hcp Mg and hcp Zn.", "Our list of phases has no other structure of this formula, so none was compared."], "values": {"formation_energy_eV_per_atom": -0.164, "energy_above_hull_meV_per_atom": 48, "cohesive_energy_eV_per_atom": 1.78, "band_gap_eV": 0.0, "states_at_fermi_level_per_eV_per_atom": 0.72, "unenhanced_sommerfeld_coefficient_mJ_per_K2_per_mol_of_atoms": 1.69, "density_g_per_cm3": 4.0, "volume_Å3_per_atom": 27.39, "magnetic_order": "none", "dimensions_of_bonding": 3, "is_polar": true, "nearest_neighbours_Å": {"Zn–Zn": 2.54, "Mg–Zn": 2.74, "Sr–Zn": 3.4}, "neighbours": {"Sr1": "8 Zn (4 at 3.42, 2 at 3.45 and 2 at 3.73 Å) and 4 Mg at 3.53 Å", "Sr2": "10 Zn (4 at 3.40, 2 at 3.42 and 4 at 3.45 Å) and 2 Mg at 3.57 Å", "Mg": "3 Zn (2 at 2.74 and 1 at 2.81 Å) and 6 Sr (4 at 3.53 and 2 at 3.57 Å)", "Zn1": "2 Zn at 2.54 Å (118° apart), 1 Mg at 2.81 Å and 6 Sr at 3.42 Å", "Zn2": "1 Zn at 2.57 Å, 2 Mg at 2.74 Å and 6 Sr (4 at 3.45 and 2 at 3.73 Å)", "Zn3": "3 Zn (2 at 2.54 and 1 at 2.57 Å) and 6 Sr (4 at 3.40 and 2 at 3.45 Å)"}, "lowest_mixture_of_other_formulas": [{"formula": "SrZn2", "space_group": "Imma", "share_of_atoms": 0.75, "formation_energy_eV_per_atom": -0.246, "structure_is_from": "the Materials Project"}, {"formula": "SrMg2", "space_group": "P6_3/mmc", "share_of_atoms": 0.25, "formation_energy_eV_per_atom": -0.111, "structure_is_from": "the Materials Project"}], "energy_above_that_mixture_meV_per_atom": 48}, "structure": {"cell": {"a": 4.358, "b": 4.616, "c": 16.338}, "sites": [["Sr", "2a", 0, 0, 0], ["Sr", "2b", 0, 0.5, 0.2681], ["Mg", "2a", 0, 0, 0.5947], ["Zn", "2a", 0, 0, 0.4228], ["Zn", "2b", 0, 0.5, 0.6852], ["Zn", "2b", 0, 0.5, 0.8428]], "relaxed_in": "r²SCAN", "before_relaxation": {"source": "a calculated one from the Alexandria database", "space_group": "Imm2", "cell": {"a": 4.488, "b": 4.674, "c": 16.057}, "sites": [["Sr", "2a", 0, 0, 0], ["Sr", "2b", 0, 0.5, 0.2667], ["Mg", "2a", 0, 0, 0.5928], ["Zn", "2a", 0, 0, 0.4201], ["Zn", "2b", 0, 0.5, 0.6823], ["Zn", "2b", 0, 0.5, 0.8433]]}}, "notes_on_the_results": {"notes": ["No lower state came from starting with parallel spins."]}, "run_times": {"relaxation_and_ground_state": ["The learned potential PET-MAD, first guess at the structure, which DFT may not use (6 atoms): 16 s on 4 vCPUs (AMD EPYC).", "r²SCAN single point, 5 runs (6 atoms): from 10 s (240 k-points, light settings) to 35 s (240 k-points, spin-polarised, light settings) on 4 vCPUs (AMD EPYC), summing to 1.9 min.", "r²SCAN relaxation (6 atoms, 243 k-points, 5 steps): 20 s on 4 vCPUs (AMD EPYC).", "r²SCAN relaxation (6 atoms, 576 k-points, 7 steps): 21 s on 16 vCPUs (AMD EPYC).", "r²SCAN single point with band energies (6 atoms, 288 k-points, bands at 229 k-points): 15 s on 16 vCPUs (Intel Xeon).", "Together these used 19 vCPU-minutes."]}}